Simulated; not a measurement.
{"formula": "Ba(NH3)2Br2", "space_group": "R-3m", "property": "one free layer's structure and bands, and the energy to peel it off the crystal", "method": {"name": "r²SCAN+rVV10, with HSE06 for the gap that is marked so", "program": "dft", "known_error": "In our tests its exfoliation energies lay within the wide scatter of measurements for three crystals and 35% under the one measurement for a fourth, the gaps of 11 monolayers were on average a fifth narrower than tunnelling spectra give on a substrate (which itself narrows them), and the ionisation energies of three dichalcogenides were within 0.15 eV of the usual values on a substrate, so that with the narrow gaps their affinities came out 0.4 to 0.6 eV too large, while wide-gap BN's ionisation energy was 1.5 eV too small. Those tests were all without HSE06."}, "notes": ["Energies are for each Å² that the layer has in the crystal.", "The layers touch through hydrogen atoms and may be held by hydrogen bonds, which hold none of the crystals in our tests.", "The layer's values leave out spin–orbit coupling.", "The shortest contact between the crystal's layers is H–H.", "The layer was relaxed with about 14 Å of vacuum between its images, keeping its symmetry, and wasn't tested for distortions or unstable vibrations. Its cell is converged to about 0.3% by its stress, with any steps made between relaxations in fixed cells.", "The space group and the ground state are the bulk crystal's, as are the sizes of the errors in the later notes, though their warnings about the method hold for the layer too.", "The remaining notes are on the crystal's structure and ground state.", "The gap in r²SCAN+rVV10 is typically 20 to 30% too narrow, by our tests."], "caution": "Some of these results are doubtful; see the notes after them.", "structure": {"free_layer": {"layer_group_in_its_standard_setting": "p-3m1", "cell": {"a": 5.339, "b": 5.339, "gamma": 120.0}, "columns": ["element", "x", "y", "height_Å"], "atoms": [["Ba", 0.0, 0.0, 0.0], ["N", 0.0, 0.0, -2.899], ["N", 0.0, 0.0, 2.899], ["H", 0.2057, 0.1029, -3.248], ["H", 0.8971, 0.1029, -3.248], ["H", 0.8971, 0.7943, -3.248], ["H", 0.1029, 0.2057, 3.248], ["H", 0.1029, 0.8971, 3.248], ["H", 0.7943, 0.8971, 3.248], ["Br", 0.6667, 0.3333, -1.301], ["Br", 0.3333, 0.6667, 1.301]], "relaxed_in": "r²SCAN+rVV10"}, "bulk_crystal": {"cell": {"a": 5.489, "c": 17.933}, "sites": [["Ba", "3a", 0, 0, 0], ["N", "6c", 0, 0, 0.1641], ["H", "18h", 0.0985, 0.9015, 0.1866], ["Br", "6c", 0, 0, 0.3928]], "relaxed_in": "r²SCAN+rVV10", "starting_structure": "a calculated one from the Alexandria database"}}, "values": {"exfoliation_energy_meV_per_Å2": 24.5, "exfoliation_energy_meV_per_atom": 58, "exfoliation_energy_without_relaxing_the_layer_meV_per_Å2": 30.3, "layer_band_gap_eV": 4.72, "layer_gap_is_direct": null, "layer_least_direct_gap_eV": 4.8, "layer_least_direct_gap_at": "Γ", "layer_band_gap_hse06_eV": 5.11, "layer_ionisation_energy_eV": 5.61, "layer_electron_affinity_eV": 0.89, "layer_magnetic_order": "none", "layer_thickness_between_outermost_nuclei_Å": 6.5, "layer_strain_when_freed_percent": -2.7, "layer_spacing_in_the_crystal_Å": 5.98, "shortest_contact_between_layers_Å": 2.34}, "ground_state": {"method": "r²SCAN+rVV10", "program": "dft", "energy_above_hull_meV_per_atom": 0, "magnetic_order": "none"}, "notes_on_the_results": {"notes": ["The layer's gap comes out indirect, with its valence top at M and its conduction bottom at Γ, but by under 0.1 eV, too little for the method to settle.", "In HSE06, by the DFT code, at the same positions and without spin–orbit coupling, the layer's gap is 5.11 eV, direct or nearly so. The crystal's gap in HSE06 is 5.60 eV.", "The lowest empty level lies so near the vacuum's that it may be a diffuse state, which spreads out from the layer's faces. Its depth, and so the gap and the affinity, can depend much on the functional."]}, "run_times": {"this_property": ["r²SCAN+rVV10 single point, 3 runs (11 atoms): from 5 s (5×5×5 k-mesh) to 8 s (25 k-points, cell with vacuum) on 4 vCPUs (AMD EPYC), summing to 19 s.", "r²SCAN+rVV10 single point (11 atoms, 5×5×5 k-mesh): 6 s on 16 vCPUs (AMD EPYC).", "r²SCAN+rVV10 relaxation in a fixed cell, 4 runs (11 atoms, 25 k-points, cell with vacuum): from 8 s (5 steps) to 14 s (6 steps) on 4 vCPUs (AMD EPYC), summing to 43 s.", "r²SCAN+rVV10 single point with band energies (11 atoms, 25 k-points, bands at 34 k-points, cell with vacuum): 8 s on 16 vCPUs (AMD EPYC).", "r²SCAN+rVV10 single point with band energies (11 atoms, 25 k-points, bands at 20 k-points, cell with vacuum): 11 s on 4 vCPUs (AMD EPYC).", "HSE06 single point with band energies, 2 runs (11 atoms): 10 s (16 k-points, bands at 1 k-point, cell with vacuum) and 13 s (50 k-points, bands at 2 k-points) on 16 vCPUs (AMD EPYC).", "Together these used 15 vCPU-minutes."]}}